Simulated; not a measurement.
{"formula": "Ca5Mg2In", "space_group": "Pbam", "property": "relaxed structure and formation energy", "method": {"name": "r²SCAN", "program": "dft", "known_error": "On alloys and other crystals with few anions or none in our tests, it missed measured formation enthalpies by 0.05 eV per atom and volumes by 1.5% on average. Its competing phases and elements may have used any of our builds. Put on one zero, their energies agreed within 0.13 meV per atom in nine of ten, but about one magnetic run in fifty ended in another state."}, "notes": ["A learned potential took the relaxation's first steps, and DFT finished it. No distortion of lower symmetry was looked for, except any that an order of spins or orbitals brings, so the crystal may be unstable against one.", "The hull is built from a list of measured and predicted phases of these elements, in the same method. Most of those were relaxed by a learned potential and then loosely by DFT, which in a few left the potential's cell as it was.", "The states at the Fermi level are averaged over about 0.1 eV.", "A label such as Ca1 counts that element's sites, in the structure's order.", "The formation energy is relative to fcc Ca, hcp Mg and tetragonal In.", "Our list of phases has no other structure of this formula, so none was compared."], "structure": {"cell": {"a": 7.1, "b": 13.648, "c": 5.503}, "sites": [["Ca", "2a", 0, 0, 0], ["Ca", "4g", 0.1234, 0.2732, 0], ["Ca", "4h", 0.1619, 0.6054, 0.5], ["Mg", "4h", 0.1451, 0.8669, 0.5], ["In", "2c", 0, 0.5, 0]], "relaxed_in": "r²SCAN", "before_relaxation": {"source": "a calculated one from the Alexandria database", "space_group": "Pbam", "cell": {"a": 7.067, "b": 13.69, "c": 5.482}, "sites": [["Ca", "2a", 0, 0, 0], ["Ca", "4g", 0.12, 0.2715, 0], ["Ca", "4h", 0.1645, 0.6059, 0.5], ["Mg", "4h", 0.1491, 0.8665, 0.5], ["In", "2c", 0, 0.5, 0]]}}, "values": {"formation_energy_eV_per_atom": -0.184, "energy_above_hull_meV_per_atom": 59, "cohesive_energy_eV_per_atom": 2.21, "band_gap_eV": 0.0, "states_at_fermi_level_per_eV_per_atom": 0.76, "unenhanced_sommerfeld_coefficient_mJ_per_K2_per_mol_of_atoms": 1.79, "density_g_per_cm3": 2.27, "volume_Å3_per_atom": 33.33, "magnetic_order": "none", "dimensions_of_bonding": 3, "is_polar": false, "nearest_neighbours_Å": {"Ca–In": 3.22, "Ca–Mg": 3.45}, "neighbours": {"Ca1": "4 Mg at 3.45 Å, 2 In at 3.55 Å and 8 Ca (2 at 3.83, 4 at 3.92 and 2 at 4.09 Å)", "Ca2": "1 In at 3.22 Å, 4 Mg (2 at 3.45 and 2 at 3.86 Å) and 8 Ca at 3.61 to 4.09 Å", "Ca3": "2 In at 3.31 Å, 4 Mg at 3.45 to 3.69 Å and 7 Ca at 3.68 to 3.92 Å", "Mg": "10 Ca at 3.45 to 3.86 Å", "In": "8 Ca (2 at 3.22, 4 at 3.31 and 2 at 3.55 Å) [cube]"}, "lowest_mixture_of_other_formulas": [{"formula": "Ca8In3", "space_group": "P-1", "share_of_atoms": 0.458, "formation_energy_eV_per_atom": -0.423, "structure_is_from": "the Materials Project"}, {"formula": "CaMg2", "space_group": "P6_3/mmc", "share_of_atoms": 0.375, "formation_energy_eV_per_atom": -0.131, "structure_is_from": "the Materials Project"}, {"formula": "Ca", "share_of_atoms": 0.167}], "energy_above_that_mixture_meV_per_atom": 59}, "notes_on_the_results": {"notes": ["No lower state came from starting with parallel or opposed spins. The first, coarse run had moments, which died in the relaxation."]}, "run_times": {"relaxation_and_ground_state": ["The learned potential PET-MAD, first guess at the structure, which DFT may not use (16 atoms): 11 s on 4 vCPUs (AMD EPYC).", "r²SCAN single point, 2 runs (16 atoms): 14 s (60 k-points, light settings) and 44 s (16 k-points, spin-polarised) on 4 vCPUs (Intel Xeon).", "r²SCAN single point, 10 runs (16 atoms): from 10 s to 21 s (both of those: 60 k-points, spin-polarised, light settings) on 16 vCPUs (AMD EPYC), summing to 2.2 min.", "r²SCAN relaxation, 2 runs (16 atoms, 80 k-points, spin-polarised, 5 steps): 38 to 50 s each on 16 vCPUs (AMD EPYC).", "r²SCAN single point with band energies (16 atoms, 80 k-points, bands at 110 k-points): 21 s on 16 vCPUs (AMD EPYC).", "Together these used 69 vCPU-minutes."]}}